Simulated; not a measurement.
{"title": "On LiF(100), NbCl₅ hands one Cl to one Li atom, and leaves with one of the surface's halogen atoms", "sort": "barrier of a ligand exchange", "process": "A model of a step in thermal atomic layer etching. Materials and reagents are varied systematically, so this pair needn't be a known or workable etch.", "equation": "F* + NbCl₅ → Cl* + NbFCl₄", "notation": "A star marks what is bound to the surface. Each gas is the one written molecule, though some would condense or form dimers, as those of Al and Ga do strongly.", "surface": "LiF(100). The reacting atom is one of the top Li atoms, chosen for its low coordination. It starts with 5 F as neighbours, of which no F is terminal. Only paths that hand the ligand to that atom were searched.", "series": [{"series": "On fluorides and fluorinated surfaces, NbCl₅ hands one Cl to a metal atom, and leaves with one of the surface's halogen atoms", "what_changes": "the surface", "here": "LiF(100)"}, {"series": "On LiF(100), a reagent hands one Cl to one Li atom, and leaves with one of the surface's halogen atoms", "what_changes": "the reagent", "here": "NbCl₅"}], "method": {"slab": "The slab was cut from the crystal, at r²SCAN+rVV10's lattice, as a stoichiometric and nonpolar one whose ending the learned potential PET-MAD chose. Both its sides were relaxed in r²SCAN+rVV10 before its lowest atoms were held. For this record DFT relaxed all but the 60 held atoms of the slab's 150 (Li₇₅F₇₅), in a periodic cell of 11.58 by 11.58 Å at 118° (1.18 nm²) that is 27.5 Å high.", "dft": "Plane-wave PAW DFT, with a cutoff of 570 eV (around which the plane waves fade out), the Γ point alone, Gaussian smearing of 0.02 eV and a dipole correction. Each gas is one molecule in a box, at the same cutoff. Structures were converged on r²SCAN+rVV10's own forces, to 0.03 eV/Å unless a doubt says otherwise, by our optimiser, in which a learned potential only chooses the next point. Each energy is then a single point with a search for lower electronic states, magnetic ones included. The values in HSE06-D3(BJ), rev-vdW-DF2, RPBE and ωB97M-V are such single points on r²SCAN+rVV10's structures, and not those methods' own minima or saddles. RPBE has no dispersion term, so can put a state that dispersion binds, as it does a large adsorbed molecule, far too high.", "search": "Paths were searched with the potential PET-MAD (PET-MAD-S 1.6, learned from r²SCAN without spin), with D3(BJ) added. From 80 choices of reacting atoms it relaxed 192 poses with the bonds half made, tried to climb from 39 of them to saddles, and drove the bonds from 20 other starts, and found 28 paths, repeats included. The choices were of these sorts: Nb goes to a bridging F of the same Li atom; Nb goes to a bridging F that isn't bonded to that Li atom. 2 of the lowest paths were then tried in DFT. The record gives one that runs downhill from the gas if there is one, and otherwise the lowest, preferring those without side reactions. Each saddle has a negative curvature in DFT, and was followed down on both sides. A lower path, or another reaction altogether, may exist. Any barrier between the gas and the path's start wasn't searched for in DFT. Where a path's products lie above its saddle, it was ranked mostly by their energy in the potential. The potential also searched for deeper bound states, from about 30 starts in which the ligand had already passed. By the potential, none was deep enough for its rise to the products to exceed the path's largest.", "zero_point_terms": "They are harmonic, from the vibrations of 16 atoms at and around the reacting bonds, with all the others held.", "warnings": "The optimiser's points go through the program's interface for dynamics, which can warn of a trajectory's energy whenever the search jumps to an unrelated structure. A real change of electronic state at a given structure shows against its single point, and is then listed as a doubt."}, "known_errors": ["This sort missed our check against the temperatures at which chlorosilanes begin to exchange Cl for F on fluoride powders, which tests only an order. Over 14 cases, the path's highest point over the free reagent in r²SCAN+rVV10 put 16 of 22 like pairs (73%) in the measured order, where the mark was 75% and chance gives 50%. No other reagent or sort of surface was tested. Si(CH₃)₄, which doesn't react, lay above SiCl₄ on 5 of the 5 fluorides that have both values, where the mark was 5 of 6. No single step's measured barrier was found.", "A search with twice the effort and another seed led DFT to a highest saddle or a product over 0.1 eV lower in 8 of 28 repeated cases (by up to 1.19 eV), and to another sort of outcome in 3. On bare oxides alone, it found a lower one in 4 of 7. A finer k-mesh changed 14 cases' energies by 0.003 eV on average (0.4% of their mean size), and by at most 0.01.", "Molecules and crystals passed our check of the changes between like cases, against measured or tabulated enthalpies, which include the vibrations that these energies lack. r²SCAN+rVV10's mean errors, with their shares of the enthalpies' mean size, were 0.17 eV (5%) for 19 sublimations of halides, 0.10 eV (9%) for 13 gaseous dimers and adducts, 0.31 eV (33%) for 9 gas reactions that each exchange two to four F for Cl (half of it from InF₃ alone) and 0.33 eV (35%) for 4 reactions that form gaseous acetylacetonates. In the first two groups its values mostly lie above the enthalpies. On r²SCAN+rVV10's structures the four shares were 4, 8, 50 and 52% in HSE06-D3(BJ); 11, 10, 39 and 46% in rev-vdW-DF2; 43, 42, 41 and 53% in RPBE; 4, 5, 35 and 24% in ωB97M-V.", "Energies are electronic ones, extrapolated to no smearing, with no zero-point, thermal or entropy terms and no spin–orbit coupling. They hold for this slab and coverage, and the slab's size wasn't varied for this case."], "doubts": ["Some of these results are doubtful; see the notes after them."], "reacting_bonds": {"site_and_mechanism": "Nb goes to a bridging F of the same Li atom", "bonds_to_form": ["Cl155–Li52", "Nb151–F123"], "bonds_to_break": ["Nb151–Cl155"], "bonds_free_to_break_or_stay": ["F123–Li52"]}, "outcome": "Two saddles were found on the path. The step's largest rise is from the path's start to the products apart.", "values": [{"quantity": "barrier", "definition": "The energy of saddle 1 less that of the path's start. It's the path's largest rise from a minimum to a later saddle. Each method takes its own largest such value, among the sound states that it calculated, so in rev-vdW-DF2 and RPBE it's from the path's start to saddle 2.", "eV": {"r²SCAN+rVV10": 0.82, "HSE06-D3(BJ)": 0.83, "rev-vdW-DF2": 0.76, "RPBE": 0.55, "ωB97M-V": 0.79}, "agreement": "The slab's 4 methods with dispersion span 0.07 eV, or 9% of r²SCAN+rVV10's value.", "zero_point_term_to_add_eV": {"r²SCAN+rVV10": 0.01}}, {"quantity": "saddle's energy from the gas", "definition": "The energy of saddle 1 less that of the reactants apart. It's negative where the saddle lies below the gas's level. Each method takes its own largest such value, among the sound states that it calculated, so in rev-vdW-DF2 and RPBE it's from the reactants apart to saddle 2.", "eV": {"r²SCAN+rVV10": -0.44, "HSE06-D3(BJ)": -0.75, "rev-vdW-DF2": -0.21, "RPBE": 0.6, "ωB97M-V": -0.47}, "agreement": "The slab's 4 methods with dispersion agree on the sign, and span 0.54 eV, or 123% of r²SCAN+rVV10's value. RPBE, without dispersion, has the opposite sign to r²SCAN+rVV10.", "zero_point_term_to_add_eV": {"r²SCAN+rVV10": 0.02}}, {"quantity": "reverse barrier", "definition": "The energy of saddle 1 less that of the path's end. It's the largest such rise on the way back from the path's end. Each method takes its own largest such value, among the sound states that it calculated, so in rev-vdW-DF2 and RPBE it's from the path's end to saddle 2.", "eV": {"r²SCAN+rVV10": 0.57, "HSE06-D3(BJ)": 0.62, "rev-vdW-DF2": 0.39, "RPBE": 0.12, "ωB97M-V": 0.59}, "agreement": "The slab's 4 methods with dispersion span 0.23 eV, or 40% of r²SCAN+rVV10's value.", "zero_point_term_to_add_eV": {"r²SCAN+rVV10": -0.02}}, {"quantity": "largest rise", "definition": "Each method's own largest rise from one state to a later one, between the reactants and the products, among the states that it calculated. In r²SCAN+rVV10 it's from the path's start to the products apart.", "eV": {"r²SCAN+rVV10": 1.31, "HSE06-D3(BJ)": 1.54, "rev-vdW-DF2": 1.12, "RPBE": 0.6, "ωB97M-V": 1.23}, "agreement": "The slab's 4 methods with dispersion span 0.42 eV, or 32% of r²SCAN+rVV10's value.", "zero_point_term_to_add_eV": {"r²SCAN+rVV10": -0.01}}, {"quantity": "adsorption energy", "definition": "The energy of the path's start less that of the reactants apart. It's negative where the gas binds. That state is a chemically bound adduct, with Nb151–F123 formed. Only places near the reacting sites were searched.", "eV": {"r²SCAN+rVV10": -1.26, "HSE06-D3(BJ)": -1.58, "rev-vdW-DF2": -0.97, "RPBE": 0.04, "ωB97M-V": -1.25}, "agreement": "The slab's 4 methods with dispersion agree on the sign, and span 0.61 eV, or 48% of r²SCAN+rVV10's value. RPBE, without dispersion, has the opposite sign to r²SCAN+rVV10.", "zero_point_term_to_add_eV": {"r²SCAN+rVV10": 0.01}}, {"quantity": "reaction energy", "definition": "The energy of the products apart less that of the reactants apart. It's negative where the step releases energy. The surface after was relaxed from this path's end, and may not be in its lowest form.", "eV": {"r²SCAN+rVV10": 0.05, "HSE06-D3(BJ)": -0.04, "rev-vdW-DF2": 0.15, "RPBE": 0.19, "ωB97M-V": -0.03}, "agreement": "The slab's 4 methods with dispersion disagree on the sign, and span 0.19 eV. RPBE, without dispersion, has the same sign as r²SCAN+rVV10.", "zero_point_term_to_add_eV": {"r²SCAN+rVV10": 0.0}}, {"quantity": "reaction energy before anything leaves", "definition": "The energy of the path's end less that of the reactants apart.", "eV": {"r²SCAN+rVV10": -1.0, "HSE06-D3(BJ)": -1.37, "rev-vdW-DF2": -0.61, "RPBE": 0.48, "ωB97M-V": -1.06}, "agreement": "The slab's 4 methods with dispersion agree on the sign, and span 0.76 eV, or 76% of r²SCAN+rVV10's value. RPBE, without dispersion, has the opposite sign to r²SCAN+rVV10.", "zero_point_term_to_add_eV": {"r²SCAN+rVV10": 0.04}}, {"quantity": "desorption energy of what leaves", "definition": "The energy of the products apart less that of the path's end. It includes the surface's relaxation afterwards, and no barrier to it was searched for.", "eV": {"r²SCAN+rVV10": 1.05, "HSE06-D3(BJ)": 1.33, "rev-vdW-DF2": 0.75, "RPBE": -0.29, "ωB97M-V": 1.03}, "agreement": "The slab's 4 methods with dispersion agree on the sign, and span 0.58 eV, or 55% of r²SCAN+rVV10's value. RPBE, without dispersion, has the opposite sign to r²SCAN+rVV10.", "zero_point_term_to_add_eV": {"r²SCAN+rVV10": -0.04}}], "rate_constants": {"about": "log₁₀ of rates in s⁻¹ over one saddle at one site, by harmonic transition-state theory. Each takes its method's energies, and r²SCAN+rVV10's quantum vibrations of the atoms that the zero-point terms cover, with those under 50 cm⁻¹ raised to that. The spread is that of the methods with dispersion. It isn't the whole error, since tunnelling, other paths, anharmonic motion and the other atoms' entropy are left out. None is given where a barrier is too low for the theory, or from a molecule that the method binds by under 3kT. They haven't been checked against measurements, and aren't rates of growth or etching.", "tables": [{"of": "From the gas over saddle 1. It's for a free site and an ideal gas at 1 Torr, and holds while adsorbed molecules mostly desorb again. None is given where they would mostly fill the site. The products lie above this saddle, so the whole step can be far slower. In rev-vdW-DF2 and RPBE another of the path's rises is larger, so there the step can be slower than this.", "rates": [{"celsius": 150, "log10_per_second": {"r²SCAN+rVV10": null, "HSE06-D3(BJ)": null, "rev-vdW-DF2": 2.5, "RPBE": -4.9, "ωB97M-V": null}}, {"celsius": 250, "log10_per_second": {"r²SCAN+rVV10": 3.9, "HSE06-D3(BJ)": null, "rev-vdW-DF2": 2.1, "RPBE": -3.8, "ωB97M-V": 4.2}}, {"celsius": 350, "log10_per_second": {"r²SCAN+rVV10": 3.4, "HSE06-D3(BJ)": null, "rev-vdW-DF2": 1.9, "RPBE": -3.1, "ωB97M-V": 3.6}}]}, {"of": "From the path's start over saddle 1. The molecule can desorb instead, so this doesn't rank gases by how readily they react. The products lie above this saddle, so the whole step can be far slower. In rev-vdW-DF2 another of the path's rises is larger, so there the step can be slower than this.", "rates": [{"celsius": 150, "log10_per_second": {"r²SCAN+rVV10": 2.8, "HSE06-D3(BJ)": 2.6, "rev-vdW-DF2": 4.0, "RPBE": null, "ωB97M-V": 3.2}, "spread_in_decades": 1.4}, {"celsius": 250, "log10_per_second": {"r²SCAN+rVV10": 4.7, "HSE06-D3(BJ)": 4.6, "rev-vdW-DF2": 5.7, "RPBE": null, "ωB97M-V": 5.0}, "spread_in_decades": 1.1}, {"celsius": 350, "log10_per_second": {"r²SCAN+rVV10": 6.0, "HSE06-D3(BJ)": 5.9, "rev-vdW-DF2": 6.8, "RPBE": null, "ωB97M-V": 6.2}, "spread_in_decades": 0.9}]}, {"of": "Backwards from the path's end over saddle 1. The molecule can desorb instead, so this doesn't rank gases by how readily they react. In rev-vdW-DF2 another of the path's rises is larger, so there the step can be slower than this.", "rates": [{"celsius": 150, "log10_per_second": {"r²SCAN+rVV10": 6.5, "HSE06-D3(BJ)": 5.8, "rev-vdW-DF2": 9.0, "RPBE": null, "ωB97M-V": 6.2}, "spread_in_decades": 3.2}, {"celsius": 250, "log10_per_second": {"r²SCAN+rVV10": 7.8, "HSE06-D3(BJ)": 7.2, "rev-vdW-DF2": 9.8, "RPBE": null, "ωB97M-V": 7.5}, "spread_in_decades": 2.6}, {"celsius": 350, "log10_per_second": {"r²SCAN+rVV10": 8.6, "HSE06-D3(BJ)": 8.2, "rev-vdW-DF2": 10.4, "RPBE": null, "ωB97M-V": 8.4}, "spread_in_decades": 2.2}]}]}, "notes": ["The potential also found a route to the products apart with no saddle, whose top it puts at -0.1 eV, so the gas may be able to leave without crossing this one.", "The bond Nb151–F123 is already made at the path's start, so the reagent is chemically bound there, and any barrier to that bond's forming is unknown."], "states": {"about": "All of these are r²SCAN+rVV10's, unless a key names another method. An atom's number is its place in the cell, and a bonded neighbour is any atom within about 1.3 times the sum of the covalent radii, which at a saddle can be a mere contact. Energies count from the surface before the step, with any arriving gas far away. An imaginary wavenumber is from DFT's curvature along a direction that the optimiser's model gave, so its size is a lower limit. A slab's gap and edges are those of the whole thin slab at its k-points, surface states and underside included, so they aren't the material's own. Where a molecule has no bound empty level, its LUMO is a state of its box. The dipole is the whole cell's, and is positive where its positive end is on top.", "in_order": [{"state": "the surface before the step", "is": "a minimum", "lengths_Å": {"F123–Li52": 1.99}, "bonded_neighbours_Å": {"Li52": "F110 1.95, F129 1.99, F124 1.99, F122 1.99, F123 1.99", "F123": "Li62 1.98, Li56 1.99, Li52 1.99, Li53 1.99, Li54 2.00"}, "bader_charges_e": {"Li52": 0.92, "F123": -0.91}, "gap_eV": {"r²SCAN+rVV10": 7.77, "HSE06-D3(BJ)": 8.75}, "band_edges_from_the_vacuum_eV": {"r²SCAN+rVV10": {"highest_filled": -8.18, "lowest_empty": -0.41}, "HSE06-D3(BJ)": {"highest_filled": -9.27, "lowest_empty": -0.53}}, "dipole_e_Å": -0.02}, {"state": "the arriving gas", "is": "a molecule of NbCl₅", "lengths_Å": {"Nb151–Cl155": 2.27}, "bonded_neighbours_Å": {"Nb151": "Cl155 2.27, Cl154 2.27, Cl156 2.27, Cl153 2.32, Cl152 2.32", "Cl155": "Nb151 2.27"}, "bader_charges_e": {"Nb151": 2.41, "Cl155": -0.47}, "homo_lumo_gap_eV": {"r²SCAN+rVV10": 3.18, "HSE06-D3(BJ)": 4.05}}, {"state": "the path's start", "is": "a minimum", "energy_eV": -1.26, "lengths_Å": {"Cl155–Li52": 4.11, "Nb151–F123": 2.09, "Nb151–Cl155": 2.35, "F123–Li52": 2.25}, "bonded_neighbours_Å": {"Li52": "F122 1.89, F129 1.98, F124 1.98, F110 2.01, F123 2.25, Cl152 2.64", "F123": "Nb151 2.09, Li56 2.24, Li62 2.25, Li52 2.25, Li53 2.26", "Nb151": "F123 2.09, Cl154 2.27, Cl152 2.35, Cl156 2.35, Cl155 2.35, Cl153 2.35", "Cl155": "Nb151 2.35, Li53 2.63"}, "bader_charges_e": {"Li52": 0.91, "F123": -0.82, "Nb151": 2.55, "Cl155": -0.55, "sum over the atoms from the gas": -0.12}, "gap_eV": {"r²SCAN+rVV10": 2.91, "HSE06-D3(BJ)": 3.76}, "dipole_e_Å": -0.56, "other_bonds_since_the_reactants": "Li52–Cl152, Li53–Cl155, Li56–Cl153 and Li62–Cl156 formed, and Li54–F123 parted"}, {"state": "saddle 1", "is": "a saddle", "energy_eV": -0.44, "lengths_Å": {"Cl155–Li52": 3.08, "Nb151–F123": 1.95, "Nb151–Cl155": 2.46, "F123–Li52": 3.23}, "angles_deg": {"Nb151–Cl155–Li52": 103, "F123–Li52–Cl155": 55, "Cl155–Nb151–F123": 81, "Li52–F123–Nb151": 111}, "imaginary_wavenumber_per_cm": 48, "bonded_neighbours_Å": {"Li52": "F122 1.83, F129 1.97, F124 1.98, F110 2.04", "F123": "Li62 1.84, Nb151 1.95", "Nb151": "F123 1.95, Cl154 2.29, Cl156 2.30, Cl152 2.32, Cl153 2.41, Cl155 2.46", "Cl155": "Nb151 2.46, Li53 2.48"}, "bader_charges_e": {"Li52": 0.92, "F123": -0.73, "Nb151": 2.59, "Cl155": -0.67}, "gap_eV": {"r²SCAN+rVV10": 2.93, "HSE06-D3(BJ)": 3.78}, "dipole_e_Å": -0.98, "other_bonds_since_the_reactants": "Li53–Cl155 and Li56–Cl153 formed, and Li53–F123, Li54–F123 and Li56–F123 parted"}, {"state": "intermediate 1", "is": "a minimum", "energy_eV": -0.86, "lengths_Å": {"Cl155–Li52": 2.43, "Nb151–F123": 1.91, "Nb151–Cl155": 2.64, "F123–Li52": 4.15}, "other_bonds_since_the_reactants": "Li53–Cl155, Li56–Cl155 and Li62–Cl155 formed, and Li53–F123, Li54–F123 and Li56–F123 parted"}, {"state": "saddle 2", "is": "a saddle", "energy_eV": -0.48, "lengths_Å": {"Cl155–Li52": 2.37, "Nb151–F123": 1.89, "Nb151–Cl155": 4.08, "F123–Li52": 6.22}, "angles_deg": {"Nb151–Cl155–Li52": 133, "F123–Li52–Cl155": 41, "Cl155–Nb151–F123": 97, "Li52–F123–Nb151": 73}, "imaginary_wavenumber_per_cm": 17, "bonded_neighbours_Å": {"Li52": "F122 1.87, F110 1.99, F124 2.03, F129 2.04, Cl155 2.37", "F123": "Nb151 1.89, Li65 2.08", "Nb151": "F123 1.89, Cl156 2.24, Cl154 2.29, Cl152 2.30, Cl153 2.32", "Cl155": "Li53 2.35, Li52 2.37, Li56 2.38, Li62 2.39"}, "bader_charges_e": {"Li52": 0.91, "F123": -0.65, "Nb151": 2.55, "Cl155": -0.87}, "gap_eV": {"r²SCAN+rVV10": 2.45, "HSE06-D3(BJ)": 3.32}, "dipole_e_Å": -0.06, "other_bonds_since_the_reactants": "Li53–Cl155, Li56–Cl155, Li62–Cl155, Li65–F123 and Li66–Cl153 formed, and Li53–F123, Li54–F123, Li56–F123 and Li62–F123 parted"}, {"state": "the path's end", "is": "a minimum", "energy_eV": -1.0, "lengths_Å": {"Cl155–Li52": 2.31, "Nb151–F123": 1.91, "Nb151–Cl155": 4.05, "F123–Li52": 6.2}, "bonded_neighbours_Å": {"Li52": "F122 1.84, F110 1.97, F124 2.01, F129 2.10, Cl155 2.31", "F123": "Nb151 1.91, Li65 2.04", "Nb151": "F123 1.91, F131 2.09, Cl156 2.28, Cl154 2.32, Cl152 2.34, Cl153 2.36", "Cl155": "Li53 2.29, Li62 2.30, Li56 2.30, Li52 2.31, Li54 2.75"}, "bader_charges_e": {"Li52": 0.91, "F123": -0.67, "Nb151": 2.66, "Cl155": -0.87}, "gap_eV": {"r²SCAN+rVV10": 3.0, "HSE06-D3(BJ)": 3.89}, "dipole_e_Å": -0.75, "other_bonds_since_the_reactants": "Li53–Cl155, Li54–Cl155, Li56–Cl155, Li62–Cl152, Li62–Cl155, Li65–F123, Li66–Cl153 and F131–Nb151 formed, and Li53–F123, Li54–F123, Li56–F123, Li56–F131, Li62–F123, Li62–F131 and Li64–F131 parted"}, {"state": "the surface after the step", "is": "a minimum", "lengths_Å": {"Cl155–Li52": 2.37}, "bonded_neighbours_Å": {"Li52": "F122 1.88, F110 2.00, F124 2.03, F129 2.04, Cl155 2.37", "Cl155": "Li53 2.37, Li62 2.37, Li52 2.37, Li56 2.37"}, "bader_charges_e": {"Li52": 0.91, "Cl155": -0.88}, "gap_eV": {"r²SCAN+rVV10": 6.58, "HSE06-D3(BJ)": 7.13}, "band_edges_from_the_vacuum_eV": {"r²SCAN+rVV10": {"highest_filled": -7.43, "lowest_empty": -0.86}, "HSE06-D3(BJ)": {"highest_filled": -8.1, "lowest_empty": -0.97}}, "dipole_e_Å": -0.31, "other_bonds_since_the_reactants": "Li53–Cl155, Li56–Cl155 and Li62–Cl155 formed"}, {"state": "the leaving gas", "is": "a molecule of NbCl₄F", "lengths_Å": {"Nb151–F123": 1.87}, "bonded_neighbours_Å": {"F123": "Nb151 1.87", "Nb151": "F123 1.87, Cl152 2.27, Cl153 2.27, Cl156 2.27, Cl154 2.32"}, "bader_charges_e": {"F123": -0.61, "Nb151": 2.54}, "homo_lumo_gap_eV": {"r²SCAN+rVV10": 3.64, "HSE06-D3(BJ)": 4.54}}]}, "structures": {"about": "Positions in Å of the reacting groups and the atoms that hold them, with the vacuum along +z. The minima and saddles are r²SCAN+rVV10's. The slab is periodic in its plane, so two bonded atoms may be printed a cell apart.", "the path's start": "Li52 5.86 5.92 14.03; Li53 6.61 2.99 14.03; Li54 4.77 4.09 11.85; Li56 3.67 2.26 14.04; Li62 2.93 5.19 14.04; Li65 0.32 4.43 13.94; Li66 1.01 1.70 13.94; F110 5.77 5.75 12.03; F122 6.84 7.53 13.94; F123 4.76 4.09 14.75; F124 7.48 4.77 13.97; F129 4.09 6.79 13.97; F131 2.06 3.41 13.97; Nb151 4.77 4.09 16.84; Cl152 5.96 6.10 16.66; Cl153 3.57 2.07 16.66; Cl154 4.77 4.09 19.12; Cl155 6.78 2.90 16.66; Cl156 2.75 5.28 16.66", "saddle 1": "Li52 5.92 5.96 14.06; Li53 6.66 2.96 14.07; Li54 4.77 4.08 11.82; Li56 3.59 2.18 14.17; Li62 2.86 5.22 14.04; Li65 0.32 4.41 13.95; Li66 0.99 1.69 13.95; F110 5.77 5.75 12.03; F122 6.85 7.53 13.99; F123 3.41 4.81 15.75; F124 7.50 4.79 13.91; F129 4.13 6.79 13.97; F131 2.04 3.38 13.93; Nb151 3.98 4.19 17.51; Cl152 4.64 6.37 17.96; Cl153 3.39 2.00 16.70; Cl154 4.89 3.32 19.42; Cl155 6.10 3.87 16.31; Cl156 1.84 4.50 18.31", "saddle 2": "Li52 5.88 5.92 14.01; Li53 6.61 2.99 14.00; Li54 4.77 4.09 11.90; Li56 3.70 2.24 14.01; Li62 2.96 5.22 14.01; Li65 0.29 4.43 14.01; Li66 0.97 1.69 13.96; F110 5.78 5.77 12.03; F122 6.84 7.53 13.99; F123 0.23 4.35 16.09; F124 7.56 4.79 13.95; F129 4.08 6.88 13.96; F131 1.99 3.40 14.07; Nb151 1.48 3.77 17.38; Cl152 2.48 5.82 17.05; Cl153 0.88 1.64 16.71; Cl154 3.47 2.92 18.11; Cl155 4.79 4.08 15.03; Cl156 0.34 4.05 19.29", "the path's end": "Li52 5.92 5.94 13.97; Li53 6.65 3.00 13.97; Li54 4.76 4.08 12.00; Li56 3.81 2.09 14.14; Li62 3.01 5.42 14.13; Li65 0.17 4.48 14.12; Li66 0.90 1.59 14.05; F110 5.78 5.78 12.02; F122 6.85 7.53 13.97; F123 -0.07 4.35 16.14; F124 7.58 4.79 13.93; F129 4.08 6.94 13.96; F131 1.79 3.26 14.83; Nb151 1.41 3.40 16.88; Cl152 2.57 5.43 16.89; Cl153 0.14 1.42 16.63; Cl154 3.34 2.13 17.14; Cl155 4.78 4.09 14.75; Cl156 0.82 3.60 19.07"}, "notes_on_the_results": {"doubts": ["DFT also converged a saddle 0.36 eV lower, on a proposed path that it didn't follow. That may belong to only a part of the step or lead to a poorer product, or the barrier may be that much lower."]}, "run_times": ["search for a molecule's low forms with the learned potential OrbMol-v2, 2 runs (6 atoms): 14 to 24 s each on 8 vCPUs (AMD EPYC, Intel Xeon).", "search for the step's paths with the learned potential PET-MAD and D3(BJ) (156 atoms): 3,940 s on 16 vCPUs (Intel Xeon).", "r²SCAN+rVV10 relaxation, with the learned potential PET-MAD choosing the steps, 4 runs (150 to 156 atoms): 31 to 299 s each on 16 vCPUs (AMD EPYC, Intel Xeon).", "r²SCAN+rVV10 single point, with a search for lower electronic states, 9 runs (150 to 156 atoms): 37 to 248 s each on 16 vCPUs (AMD EPYC, Intel Xeon, Intel Xeon Platinum 8124M).", "r²SCAN+rVV10 relaxation of a molecule in the DFT code, with the learned potential PET-MAD choosing the steps, 3 runs (6 atoms): 29 to 47 s each on 8 vCPUs (AMD EPYC, Intel Xeon).", "r²SCAN+rVV10 single point of a molecule in the DFT code, with a search for lower electronic states, 6 runs (6 atoms): 29 to 87 s each on 8 vCPUs (AMD EPYC).", "r²SCAN+rVV10 search for saddles and their ends in the DFT code, with the learned potential PET-MAD choosing the steps (156 atoms): 3,887 s on 16 vCPUs (Intel Xeon).", "rev-vdW-DF2 single point of a molecule in the DFT code, with a search for lower electronic states, 4 runs (6 atoms): 18 to 49 s each on 8 vCPUs (AMD EPYC, Intel Xeon).", "RPBE single point of a molecule in the DFT code, with a search for lower electronic states, 4 runs (6 atoms): 19 to 26 s each on 8 vCPUs (AMD EPYC, Intel Xeon).", "HSE06-D3(BJ) single point of a molecule in the DFT code, with a search for lower electronic states, 2 runs (6 atoms): 21 to 22 s each on 8 vCPUs (AMD EPYC).", "ωB97M-V single point of a molecule in the DFT code, with a search for lower electronic states, 2 runs (6 atoms): 48 to 125 s each on 8 vCPUs (AMD EPYC, Intel Xeon).", "rev-vdW-DF2 single point, with a search for lower electronic states, 2 runs (150 atoms): 28 to 60 s each on 16 vCPUs (AMD EPYC).", "RPBE single point, with a search for lower electronic states, 2 runs (150 atoms): 17 to 54 s each on 16 vCPUs (AMD EPYC, Intel Xeon).", "HSE06-D3(BJ) single point, with a search for lower electronic states (150 atoms): 21 s on one H200.", "ωB97M-V single point, with a search for lower electronic states (150 atoms): 25 s on one H200.", "rev-vdW-DF2 single points on 5 structures in the DFT code, with a search for lower electronic states (156 atoms): 198 s on 16 vCPUs (AMD EPYC).", "RPBE single points on 5 structures in the DFT code, with a search for lower electronic states (156 atoms): 184 s on 16 vCPUs (AMD EPYC).", "HSE06-D3(BJ) single points on 5 structures in the DFT code, with a search for lower electronic states (156 atoms): 75 s on one H100.", "ωB97M-V single points on 5 structures in the DFT code, with a search for lower electronic states (156 atoms): 109 s on one H100.", "r²SCAN+rVV10 force constants by finite differences in the DFT code, 6 runs (150 to 156 atoms): 1,331 to 1,916 s each on 16 vCPUs (AMD EPYC, Intel Xeon, Intel Xeon 6975P-C).", "r²SCAN+rVV10 force constants by finite differences in the DFT code, 2 runs (6 atoms): 137 to 239 s each on 8 vCPUs (AMD EPYC, Intel Xeon).", "search for bound states with the learned potential PET-MAD and D3(BJ) (156 atoms): 449 s on 16 vCPUs (AMD EPYC).", "search for low forms with the learned potential PET-MAD and D3(BJ) (150 atoms): 1,852 s on 16 vCPUs (AMD EPYC).", "HSE06-D3(BJ) single point, with a search for lower electronic states (150 atoms): 218 s on 16 vCPUs (AMD EPYC).", "ωB97M-V single point, with a search for lower electronic states (150 atoms): 741 s on 16 vCPUs (AMD EPYC).", "r²SCAN+rVV10 relaxation of a molecule in the DFT code, with the learned potential OrbMol-v2 choosing the steps, 3 runs (6 atoms): 25 to 32 s each on 16 vCPUs (AMD EPYC).", "HSE06-D3(BJ) single point of a molecule in the DFT code, with a search for lower electronic states, 2 runs (6 atoms): 12 to 18 s each on one H200.", "ωB97M-V single point of a molecule in the DFT code, with a search for lower electronic states, 2 runs (6 atoms): 17 to 22 s each on one H200."]}